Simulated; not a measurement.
{"formula": "V2Pd8In", "space_group": "C2/m", "property": "plasma frequency and Fermi velocity", "method": {"name": "r²SCAN", "program": "The DFT code and BoltzTraP2 26.3.1", "known_error": "In our tests on 28 metals, its plasma frequencies missed the measured ones by 13% in the median and were mostly too high, most of all in the magnets Fe and FeSn, at 1.7 and 2.6 times the measured."}, "notes": ["BoltzTraP2 interpolated the bands from 7086 irreducible k-points. The sums over the Fermi surface are at 300 K, without spin–orbit coupling. The plasma frequency is Drude's, unscreened. All electrons are taken to have one mean free path λ, which isn't calculated. Correlations that make electrons heavier are left out.", "These are the figures of the magnetic order that is given, and can change much with that order.", "The remaining notes are on the crystal's structure and ground state.", "A non-collinear magnetic order, of which none was calculated, may be lower.", "r²SCAN can give a metal moments that are too large, or that the real one lacks, and can choose the wrong order."], "structure": {"cell": {"a": 14.089, "b": 3.947, "c": 6.202, "beta": 105.06}, "sites": [["V", "4i", 0.2749, 0, 0.3534], ["Pd", "4i", 0.0988, 0, 0.4645], ["Pd", "4i", 0.1826, 0, 0.9172], ["Pd", "4i", 0.3537, 0, 0.7965], ["Pd", "4i", 0.4535, 0, 0.2734], ["In", "2a", 0, 0, 0]], "relaxed_in": "r²SCAN", "starting_structure": "a calculated one from the Alexandria database"}, "values": {"plasma_frequency_eV": 2.2, "rms_fermi_velocity_1e5_m_per_s": 1.95, "resistivity_times_mean_free_path_1e-16_ohm_m2": 22.0, "lowest_plasma_frequency_eV": 2.05, "highest_plasma_frequency_eV": 2.33, "resistivity_times_mean_free_path_along_best_axis_1e-16_ohm_m2": 19.1, "resistivity_times_mean_free_path_along_worst_axis_1e-16_ohm_m2": 25.5}, "ground_state": {"method": "r²SCAN", "program": "dft", "energy_above_hull_meV_per_atom": 46, "magnetic_order": "antiferromagnetic"}, "notes_on_the_results": {"notes": ["The plasma frequency is 2.33 eV along b, 2.21 at 6° from c and 2.05 at 6° from the normal to the bc plane, with a root mean square of 2.20. On their own k-mesh, these sums have 0.73 states per eV and atom at the Fermi level.", "The resistivity times λ is 19.1 × 10⁻¹⁶ Ω m² along b, 22.4 at 5° from c and 25.5 at 5° from the normal to the bc plane, with a harmonic mean of 22.0."]}, "run_times": {"this_property": ["r²SCAN single point with band energies, 54 runs (22 atoms, 320 k-points, spin-polarised): from 2.3 min to 5.1 min (both of those: bands at 246 k-points) on 16 vCPUs (AMD EPYC), summing to 3.2 h.", "BoltzTraP2, band interpolation and Boltzmann transport, 4 runs (22 atoms, 24 bands): from 4 s (128 irreducible k-points) to 35 s (2,702 irreducible k-points) on 4 vCPUs (Intel Xeon), summing to 51 s.", "BoltzTraP2, band interpolation and Boltzmann transport (22 atoms, 24 bands, 7,086 irreducible k-points): 2.8 min on 32 vCPUs (AMD EPYC).", "Together these used 52 vCPU-hours."]}}